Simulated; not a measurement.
{"formula": "CdFe2F6", "space_group": "P4_2/mnm", "property": "effective masses", "method": {"name": "r²SCAN+U without spin–orbit coupling or phonons, as the bare bands' conductivity masses, averaged over each edge's carriers at 300 K", "program": "The DFT code and BoltzTraP2 26.3.1"}, "notes": ["A carrier's mass is the harmonic mean over directions.", "The distance to the next band is the least at one k-point, among the states within 0.1 eV of the edge.", "The moments are held in their order, which a real crystal may have lost at 300 K. Another order, even of nearly the same energy, can halve or double a heavy mass.", "These masses can depend strongly on the U, and with the same U two codes differed by a quarter in one of our tests. Real carriers in such a crystal may hop as small polarons, which are left out.", "The remaining notes are on the crystal's structure and ground state.", "In our tests on five chlorides and bromides, the gap in r²SCAN with a U was up to 1.5 eV too narrow. We have tested no fluoride, whose gap may be several eV too narrow.", "r²SCAN+U can choose the wrong magnetic order, or give one to a crystal that really has none."], "caution": "Some of these results are doubtful; see the notes after them.", "values": {"electron_mass_mₑ": 0.52, "electron_masses_by_direction_mₑ": {"in the ab plane": 0.53, "along c": 0.5}, "electron_density_of_states_mass_mₑ": 0.51, "effective_density_of_conduction_states_at_300_K_per_cm3": 9.2e+18, "conduction_bottom_at": "Γ", "distance_to_the_next_conduction_band_of_its_spin_eV": 1.43, "hole_mass_mₑ": 24, "hole_masses_by_direction_mₑ": {"in the ab plane": 45, "along c": 13}, "hole_density_of_states_mass_mₑ": 16, "effective_density_of_valence_states_at_300_K_per_cm3": 1.7e+21, "valence_top_at": "Γ", "distance_to_the_next_valence_band_of_its_spin_eV": 0.0}, "structure": {"cell": {"a": 4.842, "c": 10.131}, "sites": [["Cd", "2a", 0, 0, 0], ["Fe", "4e", 0, 0, 0.3331], ["F", "4f", 0.3161, 0.3161, 0], ["F", "8j", 0.2942, 0.2942, 0.3261]], "relaxed_in": "r²SCAN+U (U = 2.5 eV on Fe)", "starting_structure": "a guess, made by putting other elements into a known structure and scaling its cell"}, "ground_state": {"method": "r²SCAN+U", "program": "dft", "energy_above_hull_meV_per_atom": 23, "magnetic_order": "antiferromagnetic"}, "notes_on_the_results": {"on_the_method": {"known_error": "We have no test on magnets or on bands as narrow as its holes', whose masses depend strongly on the functional and the U, and whose real carriers often hop as small polarons."}}, "run_times": {"this_property": ["r²SCAN+U single point with band energies, 5 runs (18 atoms, 192 k-points, spin-polarised): from 26 s (bands at 32 k-points) to 4.3 min (bands at 320 k-points) on 16 vCPUs (Intel Xeon), summing to 8.7 min.", "BoltzTraP2, band interpolation and Boltzmann transport (18 atoms, 6 bands, 140 irreducible k-points): 5 s on 4 vCPUs (AMD EPYC).", "Together these used 2.3 vCPU-hours."]}}